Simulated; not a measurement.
{"formula": "NpB12", "space_group": "Fm-3m", "property": "electric field gradients and quadrupole couplings", "method": {"name": "r²SCAN", "program": "dft", "known_error": "In our tests on 74 crystals, none a known magnet or with a U, 83 quadrupole couplings lay typically 10% from the measured ones, but small ones can be far off, and in four salts with nearly degenerate d orbitals Fe's Mössbauer splittings were mostly 1.6 to 3 times too large."}, "notes": ["The gradients are for atoms at rest. Vzz is the tensor's principal value of largest size. A coupling is the size of eQVzz/h, for the isotope's tabulated quadrupole moment Q (Stone, IAEA, INDC(NDS)-0833, 2021).", "Spin–orbit coupling is left out, which can move the gradients at and beside Np. In our tests it moved some heavy elements' by next to nothing, and Bi's in Bi₂Se₃ by over half.", "The remaining notes are on the crystal's structure and ground state.", "A partly filled 5f shell has several states in r²SCAN, and a calculation can end in one that is up to 0.1 eV per atom above the lowest, with another gap and another ranking of the magnetic orders. In our tests, r²SCAN's volumes for metals with moments on uranium, plutonium or americium ran from 6% too small to 15% too large.", "The ground state's moments on neptunium are the spins alone, without the orbital moments that spin–orbit coupling brings. The real moments on neptunium, and their order, may be quite different, and in many such metals they vanish.", "DFT can miss strong correlation in the 5f bands of neptunium, so the real states at the Fermi level may be quite different.", "r²SCAN can give a metal moments that are too large, or that the real one lacks, and can choose the wrong order."], "caution": "Some of these results are doubtful; see the notes after them.", "values": {"sites": {"Np": {"Vzz_1e21_V_per_m2": null}, "B": {"Vzz_1e21_V_per_m2": 0.93, "asymmetry": 0.95, "Vzz_axis": "along ⟨110⟩", "isotope": "11B", "quadrupole_coupling_size_MHz": 0.909, "highest_NQR_line_MHz": 0.519}}}, "structure": {"cell": {"a": 7.484}, "sites": [["Np", "4a", 0, 0, 0], ["B", "48i", 0.5, 0.1691, 0.1691]], "relaxed_in": "r²SCAN", "starting_structure": "a calculated one from the Materials Project"}, "ground_state": {"method": "r²SCAN", "program": "dft", "energy_above_hull_meV_per_atom": 0, "magnetic_order": "ferromagnetic"}, "notes_on_the_results": {"notes": ["In 10²¹ V/m², Vzz comes out as −5.69 (asymmetry 0.00) at Np. That isn't given as a value, since the f shell may be partly filled, and this calculation can't be relied on for which of its orbitals are filled.", "By Löwdin's projections, B's p orbital along the axis of Vzz holds 0.73 electrons, and the two across it 0.81 each on average. These counts move charge from anions to cations, so they compare only between sites with like neighbours, and to about 0.03 electron. In our tests an imbalance of under 0.2 electron followed the gradient poorly.", "The gradients are those of the magnetic state, whose order, uneven filling of the orbitals or slight distortion can give a site a gradient or an asymmetry that the structure's symmetry forbids. Where it makes a site's atoms differ, the largest is given. Vzz runs from +0.86 to +0.93 at B. An NQR line leaves out the hyperfine field of that order, which would split it.", "Where the asymmetry is near 1, Vzz's sign and axis say little."]}, "run_times": {"this_property": ["r²SCAN single point with electric field gradients, 2 runs (26 atoms, spin-polarised): 28 s (256 k-points) and 34 s (500 k-points) on 16 vCPUs (AMD EPYC).", "r²SCAN single point (26 atoms, 500 k-points, spin-polarised): 39 s on 16 vCPUs (AMD EPYC).", "Together these used 27 vCPU-minutes."]}}